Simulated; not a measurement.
{"material": "amorphous SiO₂/largely crystalline HfO₂ with an oxide layer of 50% Nb and 50% Tm, at 10.9×10¹⁴ cations/cm²", "family": "thinner and thicker dipole layers between amorphous silica and largely crystalline hafnia", "design": {"dopant": "Nb", "codopant": "Tm", "share": 50, "cations": 12}, "added_cations_1e14_per_cm2": {"Nb": 5.44, "Tm": 5.44}, "method": "Learned potentials made this structure. NEP89 quenched the two films, and PET-MAD relaxed them, and then, with every mass set to 25 u, melted the middle of the stack at 5000 K, held it at 3200 K for 4.5 ps, cooled it to 1400 K in 9 ps and then to 100 K, and relaxed it. r²SCAN in our DFT code at 500 eV (PAW, Γ point, dipole correction) then relaxed it for up to 12 steps, towards 0.12 eV/Å. Atoms tagged 0 stayed where the potentials put them, and those tagged 2 moved as one body. The undoped stacks' and crystalline oxides' values were calculated beforehand in our DFT code, with the same PAW files. A threshold shift is the vacuum step of a blank, which is the same stack with a layer of HfO₂, less this stack's. The learned potential is poor for open 4f shells, so it melted Lu in place of Tm, and only the DFT relaxation tells the two apart. There Tm is trivalent, with its 4f electrons held in the core, so their levels are left out of the gap. The blank's layer has as many cations as this one. What HSE06 adds to the blank is taken from a blank with eight. No cell was tested for whether bonds still join the silica to the hafnia.", "check_against_measurements": "At this dose the method failed its check. With La, Al and Y, mean shifts from the blank were 0.37 V off, where predicting no shift gives 0.29, though the three came out in the measured order. From the stack with no layer, which wasn't the check's zero, they were 0.20 V off. The measured values were interpolated or scaled from other doses, and the other elements and quantities are unchecked at this one. No measured shift was compared for Nb. No measured shift was compared for Tm.", "limits": "There is no silicon channel, gate metal or fixed charge, and the layer was put at the interface by hand. The potentials have no explicit long-range electrostatics. PET-MAD's energies favour large dipoles more than r²SCAN's do, so it probably exaggerates differences between layers. The slab's free faces can set its gap. The melt's height is fixed by an assumed volume for each oxide, which the added thickness mostly repeats.", "note": "This is one small glass. Its step scatters from glass to glass by 0.6 to 1.2 V, depending on the layer, so only the mean of many is a prediction. A state's shares are as our DFT code divides it among the atoms, and another division would give other shares.", "caution": "Some of these results are doubtful; see the notes after them.", "zero_of_the_shifts": "The blank only adds HfO₂ to HfO₂, which should shift nothing, yet its vacuum step lies 0.41 ± 0.05 V from that of the stack with no layer, for an unknown cause. So the zero of these shifts is unsure by about that much, and those from the blank were mostly more negative than the measured ones. This layer's mean shift is negative from the blank and positive from the stack with no layer, so the calculation doesn't show which way it moves a threshold.", "threshold_shift_of_all_cells_V": {"mean": -0.107, "standard_error": 0.078, "cells": 128, "mean_from_the_stack_with_no_layer": 0.303}, "r2SCAN": {"vacuum_step_hafnia_less_silica_eV": -1.535, "slab_gap_eV": 3.25, "highest_filled_state_shares": {"O": 0.93, "Si": 0.0, "Hf": 0.06, "Tm": 0.01, "Nb": 0.0}, "lowest_empty_state_shares": {"O": 0.33, "Si": 0.0, "Hf": 0.05, "Tm": 0.01, "Nb": 0.61}, "threshold_shift_V": 0.083, "largest_force_left_eV_per_angstrom": 0.099, "dopants": {"Nb": {"effective_coordination_number": 4.28, "oxygen_bond_angstrom": 1.901, "share_of_its_oxygens_on_Si": 0.15, "share_of_its_oxygens_on_Hf": 0.59}, "Tm": {"effective_coordination_number": 5.11, "oxygen_bond_angstrom": 2.21, "share_of_its_oxygens_on_Si": 0.23, "share_of_its_oxygens_on_Hf": 0.53}}, "Si_O_Si_bridges": 43, "oxygens_on_one_Si": 10, "O_O_bonds": 0}, "structure_from_the_learned_potentials": {"cell_angstrom": [10.5, 10.5, 31.0], "elements": "O Si O Si O O Si Si O Si O Si O O O O Si O O O O Si Si O O O Si O O O O O Si O O O O Si O O O O Si O O Si Si Si O O O Si O O Si O O O O O O Si Si O O O O O Si Si Si Si O O O O O Hf O Hf O Hf O O O O Hf O O O Hf O O O Hf Hf O O O O O Hf O O O Hf O O O O O Hf Hf Hf Hf Hf Hf O O Hf O O O O Hf Hf O Hf O O Hf O Hf O O O O Hf Hf Hf O O O O Tm O Tm O O O Tm O O O Tm Nb O Tm O O O O Nb O O Nb O O O Nb O O Nb Tm O O O Nb O O", "tags": "110001111000001110101000011001101010100010010100000011001001111111111100121211121111221212211211111221221222122112122122212212122222111122121211111111111111111111111111111111111111", "positions_angstrom": [[1.729, 4.799, 11.715], [6.879, 5.364, 12.236], [5.775, 4.204, 5.586], [0.482, 7.724, 6.23], [7.397, 4.171, 7.596], [3.057, 3.592, 9.927], [6.641, 1.109, 10.623], [1.803, 6.412, 11.898], [6.396, 5.313, 13.758], [7.151, 4.893, 6.149], [1.87, 5.605, 8.465], [2.647, 4.184, 8.475], [4.549, 8.046, 6.487], [10.038, 4.964, 7.461], [6.756, 2.383, 9.632], [5.816, 5.984, 11.136], [5.796, 7.064, 9.94], [0.224, 9.252, 5.685], [7.29, 7.753, 9.864], [6.677, 8.81, 7.6], [5.454, 1.166, 11.726], [1.114, 0.074, 6.138], [10.056, 5.0, 5.83], [2.691, 8.866, 8.39], [0.391, 0.531, 7.506], [3.233, 2.812, 12.603], [2.352, 3.392, 11.344], [0.072, 7.45, 7.805], [1.223, 1.496, 5.356], [10.073, 6.111, 9.948], [7.935, 1.201, 11.656], [8.544, 4.627, 5.325], [3.036, 8.546, 9.985], [0.797, 4.043, 5.349], [1.341, 2.134, 11.179], [3.434, 2.932, 5.641], [6.799, 10.264, 9.784], [5.918, 7.465, 7.118], [4.088, 4.281, 7.74], [10.306, 6.548, 5.347], [2.857, 6.706, 13.077], [8.363, 1.619, 7.691], [0.286, 5.98, 8.486], [9.594, 2.89, 12.146], [2.669, 10.062, 6.191], [9.531, 6.898, 11.312], [9.507, 0.617, 8.313], [7.537, 9.067, 8.946], [5.611, 6.534, 8.411], [2.092, 7.518, 6.178], [8.942, 9.605, 8.418], [4.738, 3.371, 6.543], [8.295, 6.129, 12.009], [9.836, 1.271, 9.782], [7.131, 2.637, 8.081], [1.788, 3.089, 7.603], [5.72, 0.33, 15.769], [5.706, 2.26, 7.314], [6.842, 6.506, 6.181], [1.346, 6.395, 15.184], [2.645, 9.791, 10.888], [10.262, 1.647, 11.29], [2.874, 6.196, 14.622], [4.616, 8.152, 10.163], [3.923, 7.05, 15.434], [2.207, 7.236, 10.574], [9.28, 8.474, 11.322], [0.29, 6.724, 12.401], [3.14, 3.019, 14.25], [8.002, 2.666, 12.467], [1.808, 2.898, 5.965], [3.081, 8.616, 6.825], [0.414, 9.224, 19.935], [2.036, 9.023, 25.671], [7.619, 1.412, 20.579], [5.537, 9.021, 25.667], [6.858, 9.239, 20.342], [0.257, 7.447, 18.787], [8.845, 4.472, 21.938], [3.787, 2.624, 25.233], [7.458, 5.184, 17.267], [5.727, 0.598, 20.449], [6.978, 3.796, 19.637], [4.256, 4.619, 19.715], [3.79, 4.093, 23.842], [7.289, 4.092, 23.851], [7.685, 0.201, 16.423], [2.045, 6.58, 25.615], [10.366, 2.451, 17.213], [0.286, 4.096, 23.854], [7.286, 2.619, 25.237], [2.184, 7.65, 21.595], [1.016, 10.377, 17.139], [9.036, 6.579, 25.622], [7.623, 7.103, 17.837], [0.821, 1.204, 21.338], [5.211, 2.361, 21.338], [5.545, 1.154, 18.553], [5.18, 7.452, 21.539], [2.04, 3.772, 25.663], [7.291, 1.367, 23.651], [4.732, 1.812, 16.938], [3.795, 6.621, 23.656], [0.279, 1.37, 23.656], [0.107, 6.566, 20.48], [5.539, 5.21, 24.139], [0.284, 9.342, 23.857], [7.29, 6.62, 23.66], [8.509, 0.323, 18.269], [3.785, 9.341, 23.85], [9.035, 3.77, 25.671], [0.417, 8.367, 21.842], [3.781, 8.73, 21.769], [3.788, 7.872, 25.243], [3.774, 3.905, 21.562], [0.286, 7.875, 25.25], [9.037, 5.211, 24.146], [5.229, 10.218, 22.142], [5.538, 1.327, 25.603], [7.287, 7.872, 25.247], [3.786, 1.366, 23.651], [9.634, 0.094, 21.841], [7.289, 9.339, 23.852], [5.538, 6.577, 25.616], [8.707, 9.894, 20.143], [0.285, 2.623, 25.241], [3.831, 9.739, 19.943], [5.538, 10.455, 24.134], [0.289, 6.622, 23.665], [9.035, 9.023, 25.675], [2.035, 10.459, 24.14], [5.534, 3.769, 25.663], [7.088, 7.321, 21.401], [1.18, 4.436, 18.975], [1.727, 0.982, 19.458], [8.919, 8.254, 18.857], [2.035, 1.331, 25.607], [9.035, 10.459, 24.14], [7.125, 3.352, 21.639], [2.04, 5.212, 24.141], [5.694, 4.774, 22.056], [9.033, 1.328, 25.614], [2.219, 5.106, 22.075], [8.876, 8.206, 21.66], [7.052, 4.095, 15.391], [9.713, 6.738, 17.075], [2.204, 0.341, 12.55], [10.225, 2.48, 20.012], [7.169, 3.829, 11.752], [7.347, 2.182, 16.696], [8.968, 9.559, 13.052], [3.044, 4.56, 14.655], [5.253, 3.824, 17.16], [4.546, 2.393, 14.803], [0.409, 4.527, 21.091], [0.676, 0.668, 15.546], [2.817, 2.365, 17.414], [4.871, 8.445, 16.561], [9.038, 4.929, 14.897], [9.197, 7.932, 14.448], [6.918, 9.973, 13.62], [5.472, 6.791, 17.887], [9.963, 6.46, 15.18], [2.126, 8.054, 18.253], [1.921, 10.171, 22.065], [5.594, 0.732, 13.67], [3.685, 10.168, 17.237], [7.022, 8.704, 16.719], [4.02, 10.378, 13.642], [1.229, 2.695, 18.415], [7.321, 2.365, 13.906], [2.06, 2.732, 21.454], [5.712, 4.958, 18.596], [8.391, 2.45, 18.594], [7.166, 6.347, 19.707], [9.31, 0.335, 15.215], [1.851, 2.062, 14.644], [2.466, 9.86, 18.587], [10.482, 0.408, 12.306], [1.267, 9.941, 14.391]]}, "structure_after_r2SCAN": {"cell_angstrom": [10.5, 10.5, 31.0], "elements": "O Si O Si O O Si Si O Si O Si O O O O Si O O O O Si Si O O O Si O O O O O Si O O O O Si O O O O Si O O Si Si Si O O O Si O O Si O O O O O O Si Si O O O O O Si Si Si Si O O O O O Hf O Hf O Hf O O O O Hf O O O Hf O O O Hf Hf O O O O O Hf O O O Hf O O O O O Hf Hf Hf Hf Hf Hf O O Hf O O O O Hf Hf O Hf O O Hf O Hf O O O O Hf Hf Hf O O O O Tm O Tm O O O Tm O O O Tm Nb O Tm O O O O Nb O O Nb O O O Nb O O Nb Tm O O O Nb O O", "tags": "110001111000001110101000011001101010100010010100000011001001111111111100121211121111221212211211111221221222122112122122212212122222111122121211111111111111111111111111111111111111", "positions_angstrom": [[1.782, 4.84, 11.71], [6.979, 5.381, 12.173], [5.775, 4.204, 5.586], [0.482, 7.724, 6.23], [7.397, 4.171, 7.596], [3.148, 3.656, 9.908], [6.67, 1.118, 10.607], [1.885, 6.453, 11.87], [6.5, 5.339, 13.686], [7.151, 4.893, 6.149], [1.87, 5.605, 8.465], [2.647, 4.184, 8.475], [4.549, 8.046, 6.487], [10.038, 4.964, 7.461], [6.765, 2.399, 9.63], [5.88, 5.954, 11.098], [5.82, 7.055, 9.931], [0.224, 9.252, 5.685], [7.306, 7.76, 9.868], [6.677, 8.81, 7.6], [5.485, 1.188, 11.705], [1.114, 0.074, 6.138], [10.056, 5.0, 5.83], [2.691, 8.866, 8.39], [0.391, 0.531, 7.506], [3.432, 2.938, 12.524], [2.471, 3.467, 11.326], [0.072, 7.45, 7.805], [1.223, 1.496, 5.356], [10.116, 6.09, 9.967], [7.984, 1.208, 11.611], [8.544, 4.627, 5.325], [3.068, 8.553, 9.967], [0.797, 4.043, 5.349], [1.507, 2.178, 11.14], [3.434, 2.932, 5.641], [6.8, 10.272, 9.768], [5.918, 7.465, 7.118], [4.088, 4.281, 7.74], [10.306, 6.548, 5.347], [3.038, 6.782, 12.933], [8.363, 1.619, 7.691], [0.286, 5.98, 8.486], [9.732, 2.864, 12.067], [2.669, 10.062, 6.191], [9.622, 6.926, 11.313], [9.507, 0.617, 8.313], [7.537, 9.067, 8.946], [5.611, 6.534, 8.411], [2.092, 7.518, 6.178], [8.942, 9.605, 8.418], [4.738, 3.371, 6.543], [8.367, 6.198, 11.994], [9.915, 1.292, 9.753], [7.131, 2.637, 8.081], [1.788, 3.089, 7.603], [6.019, 0.55, 15.691], [5.706, 2.26, 7.314], [6.842, 6.506, 6.181], [1.661, 6.532, 15.1], [2.758, 9.817, 10.874], [10.449, 1.651, 11.224], [3.172, 6.348, 14.499], [4.632, 8.123, 10.168], [4.238, 7.262, 15.222], [2.176, 7.279, 10.524], [9.411, 8.501, 11.268], [0.378, 6.748, 12.438], [3.374, 3.174, 14.163], [8.143, 2.682, 12.382], [1.808, 2.898, 5.965], [3.081, 8.616, 6.825], [0.85, 9.47, 19.688], [2.462, 9.365, 25.448], [8.039, 1.752, 20.375], [5.962, 9.363, 25.444], [7.286, 9.548, 20.135], [0.658, 7.648, 18.55], [9.24, 4.87, 21.721], [4.212, 2.966, 25.011], [7.796, 5.433, 17.086], [6.176, 0.928, 20.269], [7.346, 4.12, 19.43], [4.634, 4.946, 19.513], [4.215, 4.435, 23.62], [7.714, 4.434, 23.629], [7.995, 0.457, 16.314], [2.47, 6.922, 25.393], [10.717, 2.701, 17.028], [0.711, 4.438, 23.632], [7.711, 2.961, 25.015], [2.608, 7.975, 21.434], [1.275, 10.581, 17.037], [9.461, 6.921, 25.4], [8.012, 7.381, 17.611], [1.231, 1.542, 21.132], [5.636, 2.698, 21.146], [5.904, 1.412, 18.378], [5.635, 7.813, 21.386], [2.465, 4.114, 25.44], [7.716, 1.709, 23.429], [5.013, 2.062, 16.806], [4.22, 6.963, 23.434], [0.704, 1.712, 23.434], [0.53, 6.877, 20.293], [5.964, 5.552, 23.917], [0.709, 9.684, 23.635], [7.715, 6.962, 23.438], [8.894, 0.619, 18.096], [4.21, 9.683, 23.628], [9.46, 4.113, 25.448], [0.834, 8.676, 21.62], [4.201, 9.056, 21.565], [4.213, 8.214, 25.021], [4.19, 4.233, 21.355], [0.712, 8.217, 25.028], [9.462, 5.554, 23.924], [5.651, 10.545, 21.931], [5.963, 1.67, 25.38], [7.712, 8.214, 25.025], [4.211, 1.708, 23.429], [10.07, 0.382, 21.607], [7.714, 9.681, 23.63], [5.963, 6.919, 25.394], [9.134, 10.157, 19.914], [0.71, 2.966, 25.018], [4.208, 10.02, 19.735], [5.963, 10.797, 23.911], [0.714, 6.964, 23.443], [9.46, 9.365, 25.452], [2.46, 10.801, 23.917], [5.959, 4.111, 25.441], [7.512, 7.601, 21.184], [1.495, 4.786, 18.728], [2.064, 1.277, 19.252], [9.338, 8.516, 18.614], [2.46, 1.674, 25.385], [9.46, 10.801, 23.918], [7.525, 3.706, 21.42], [2.465, 5.554, 23.918], [6.115, 5.132, 21.839], [9.458, 1.67, 25.392], [2.641, 5.426, 21.864], [9.294, 8.498, 21.424], [7.348, 4.241, 15.291], [10.058, 6.881, 16.898], [2.445, 0.434, 12.518], [10.611, 2.838, 19.837], [7.341, 3.868, 11.675], [7.703, 2.432, 16.56], [9.124, 9.648, 12.986], [3.37, 4.717, 14.563], [5.589, 4.066, 16.961], [4.753, 2.485, 14.683], [0.821, 4.85, 20.892], [0.916, 0.862, 15.454], [3.145, 2.683, 17.256], [5.171, 8.744, 16.299], [9.331, 5.06, 14.734], [9.407, 8.06, 14.392], [7.06, 9.977, 13.575], [5.822, 7.058, 17.62], [10.272, 6.579, 14.99], [2.522, 8.285, 18.046], [2.34, 10.515, 21.845], [5.784, 0.775, 13.639], [3.953, 10.477, 17.055], [7.347, 8.98, 16.57], [4.222, 10.392, 13.706], [1.563, 3.02, 18.234], [7.5, 2.41, 13.835], [2.484, 3.069, 21.178], [6.064, 5.27, 18.354], [8.76, 2.762, 18.426], [7.503, 6.668, 19.459], [9.561, 0.51, 15.054], [2.063, 2.257, 14.552], [2.786, 10.099, 18.446], [10.692, 0.413, 12.219], [1.537, 10.104, 14.348]]}, "notes_on_the_results": {"known_limit": "Where our DFT code holds a lanthanide's 4f shell in the core, it uses pslibrary's PAW files with an added f projector. That projector was set by agreement with VASP, so a repeat in VASP isn't wholly independent. "}, "run_times": ["melt and quench of 2 cells with the learned potential PET-MAD, 64 runs (180 atoms): 2,581 to 5,042 s each on 4 vCPUs (AMD EPYC, Intel Xeon).", "r²SCAN relaxation in our DFT code, 128 runs (180 atoms): 157 to 736 s each on 16 vCPUs (AMD EPYC, Intel Xeon).", "HSE06 single point in our DFT code, 4 runs (180 atoms): 952 to 1,019 s each on 16 vCPUs (AMD EPYC)."]}